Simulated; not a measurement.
{"formula": "Nb2V3Mn", "space_group": "P6_3/mmc", "property": "electric field gradients and quadrupole couplings", "method": {"name": "r²SCAN", "program": "dft", "known_error": "In our tests on 74 crystals, none a known magnet or with a U, 83 quadrupole couplings lay typically 10% from the measured ones, but small ones can be far off, and in four salts with nearly degenerate d orbitals Fe's Mössbauer splittings were mostly 1.6 to 3 times too large."}, "notes": ["The gradients are for atoms at rest. Vzz is the tensor's principal value of largest size. A coupling is the size of eQVzz/h, for the isotope's tabulated quadrupole moment Q (Stone, IAEA, INDC(NDS)-0833, 2021).", "The gradients are those of the magnetic state, whose order, uneven filling of the orbitals or slight distortion can give a site a gradient or an asymmetry that the structure's symmetry forbids. Where it makes a site's atoms differ, the largest is given. An NQR line leaves out the hyperfine field of that order, which would split it.", "The remaining notes are on the crystal's structure and ground state.", "r²SCAN can give a metal moments that are too large, or that the real one lacks, and can choose the wrong order."], "caution": "Some of these results are doubtful; see the notes after them.", "values": {"sites": {"Nb": {"Vzz_1e21_V_per_m2": -0.94, "asymmetry": 0.08, "Vzz_axis": "along c (towards a neighbouring Nb)", "isotope": "93Nb", "quadrupole_coupling_size_MHz": 7.28, "highest_NQR_line_MHz": 1.21}, "V": {"Vzz_1e21_V_per_m2": -0.51, "asymmetry": 0.75, "isotope": "51V", "quadrupole_coupling_size_MHz": 0.637, "highest_NQR_line_MHz": 0.128}, "Mn": {"Vzz_1e21_V_per_m2": -0.89, "asymmetry": 0.09, "isotope": "55Mn", "quadrupole_coupling_size_MHz": 7.11, "highest_NQR_line_MHz": 2.13}}}, "structure": {"cell": {"a": 5.077, "c": 7.909}, "sites": [["Nb", "4f", "1/3", "2/3", 0.0591], ["V", "6h", 0.833, 0.666, 0.25], ["Mn", "2a", 0, 0, 0]], "relaxed_in": "r²SCAN", "starting_structure": "a calculated one from the Open Quantum Materials Database"}, "ground_state": {"method": "r²SCAN", "program": "dft", "energy_above_hull_meV_per_atom": 16, "magnetic_order": "antiferromagnetic"}, "notes_on_the_results": {"notes": ["Among the atoms of Nb, Vzz lies along 2 different directions.", "By Löwdin's projections, Nb's d orbitals hold 4.35 electrons, and dxy + dx²−y² − (dxz + dyz)/2 − dz² is −0.04, with z along the axis of Vzz. These counts move charge from anions to cations, so they compare only between sites with like neighbours, and to about 0.03 electron. A positive imbalance makes Vzz more positive, but uneven p orbitals, which aren't counted, often outweigh it.", "At V and Mn, a coarser mesh of k-points may change the gradient by up to a quarter, or by 0.04 × 10²¹ V/m² where it is small.", "The remaining notes are on the crystal's structure and ground state.", "Another structure of this formula, one built by analogy with a form of Ta₂V₃Mn, in space group R-3m, lies 16 meV per atom below the crystal.", "In its magnetic order, a distortion strains the crystal by up to 0.2%, which is averaged out in the structure that is given."]}, "run_times": {"this_property": ["r²SCAN single point with electric field gradients, 2 runs (24 atoms, spin-polarised): 64 s (240 k-points) and 86 s (540 k-points) on 16 vCPUs (AMD EPYC).", "r²SCAN single point (24 atoms, 240 k-points, spin-polarised): 1.9 min on 16 vCPUs (Intel Xeon).", "Together these used 71 vCPU-minutes."]}}